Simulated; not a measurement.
{"formula": "Ce4O4S3", "space_group": "Pbam", "property": "lattice thermal conductivity", "of": {"temperature_K": 300}, "method": {"name": "the phonons' Boltzmann equation with three-phonon, four-phonon and isotope scattering but none by electrons or spins, and wave-like tunnelling between branches, on forces from r²SCAN", "program": "The DFT code, phono3py 4.13 and FourPhonon 1.3, with our own scripts for the force constants", "known_error": "In our test on six metals, against the lattice's part in published calculations that have the electrons' scattering, three came within 15% and three were about 2 to 4 times too high, and four carbides and nitrides that we checked for their high values were 4 to 9 times too high."}, "notes": ["The conductivity is a mean over directions, for the perfect lattice as it is at 0 K, whether or not that survives to this temperature.", "The force constants were fitted to the forces in 58 randomly displaced supercells, without the long-range forces of Born charges, which need a gap.", "In r²SCAN the crystal has no gap, or one of under 0.1 eV. Heat that electrons carry, which is most of a good metal's, is left out, and so is their scattering of phonons. In our test, InAs, InSb and black phosphorus, whose calculated gaps are under 0.1 eV, came within 13% of their measured conductivities. Cu, TiC and θ-TaN came within 15% of the lattice's part in published calculations that have that scattering, but W was 4 times as high. Al was about 2 to 3.5 times as high as published even without it. TiN, HfN, TaC and NbC, which were checked for their high values, were 4 to 9 times as high as published lattice parts.", "The strongest bonds set the cubic forces' share, which says little of a loosely held atom.", "The carriers' medians are weighted by the heat that each mode carries, and that of the free path needn't be the product of the other two. These medians follow whichever modes still carry the heat, so more scattering can raise them.", "Branches are counted from the lowest at each wavevector.", "The phonons' mesh has 273 wavevectors, and a listed mode's share of the heat is that of all its equivalent wavevectors together. The modes nearest Γ also stand for the longer waves that the mesh misses, so their shares, and those of the lowest frequencies, depend on the mesh.", "Tunnelling between branches is in the conductivity, and is left out of the shares of the heat and of the medians.", "An element's sites are numbered in the order in which the structure lists them.", "The heat capacity and the diffusivity too are the vibrations' alone.", "The supercells' electrons are smeared by 0.2 eV, which weakens any anomaly that comes from the Fermi surface.", "Wavevectors q are in the reciprocal axes of the conventional cell.", "The remaining notes are on the crystal's structure and ground state.", "r²SCAN leaves the 4f electron of trivalent Ce at the Fermi level, which can make an insulator a metal. A partly filled 4f shell has several states in r²SCAN, and a calculation can end in one that is up to 0.1 eV per atom above the lowest.", "Without a U, r²SCAN can turn an insulating oxide or halide with moments into a metal.", "r²SCAN can give a metal moments that are too large, or that the real one lacks, and can choose the wrong order."], "caution": "Some of these results are doubtful; see the notes after them.", "structure": {"cell": {"a": 6.852, "b": 14.755, "c": 3.953}, "sites": [["Ce", "4g", 0.2084, 0.3418, 0], ["Ce", "4h", 0.2171, 0.5773, 0.5], ["O", "4g", 0.1188, 0.6221, 0], ["O", "4h", 0.1397, 0.4289, 0.5], ["S", "2a", 0, 0, 0], ["S", "4h", 0.0058, 0.2201, 0.5]], "relaxed_in": "r²SCAN", "starting_structure": "a measured one from the Crystallography Open Database"}, "values": {"conductivity_W_per_m_K": 1.9, "conductivity_by_axis_W_per_m_K": {"a": 1.8, "b": 1.3, "c": 2.6}, "isotopically_pure_conductivity_W_per_m_K": 1.9, "conductivity_in_100_nm_grains_W_per_m_K": 1.5, "conductivity_by_axis_within_one_100_nm_grain_W_per_m_K": {"a": 1.4, "b": 1.1, "c": 2.1}, "frequency_below_which_heat_is_carried_in_100_nm_grains_cm-1": {"50%": 56, "90%": 165}, "percent_of_heat_by_the_lowest_three_branches_in_100_nm_grains": 48, "lattice_thermal_diffusivity_mm2_per_s": 0.94, "isochoric_heat_capacity_MJ_per_m3_K": 2.04, "heat_carriers": {"median_free_path_nm": 19, "median_speed_km_per_s": 2.3, "median_lifetime_ps": 7.8, "percent_of_heat_capacity_that_carries_half_the_heat": 0.73}, "frequency_below_which_heat_is_carried_cm-1": {"50%": 48, "90%": 128}, "percent_of_heat_by_frequency_cm-1": {"0 to 25": 10, "25 to 50": 46, "50 to 75": 18, "75 to 100": 11, "100 to 125": 6, "125 to 150": 2, "150 to 175": 1, "175 to 200": 2, "200 to 225": 2, "over 225": 3}, "percent_of_heat_by_branch": {"1": 19, "2": 22, "3": 17, "4": 7, "5": 9, "6": 3, "7 to 66": 24}, "modes_that_carry_the_most_heat": [{"branch": 3, "at": "q = (1/7, 0, 0)", "equivalent_wavevectors": 2, "frequency_cm-1": 35, "speed_km_per_s": 4.8, "lifetime_ps": 21, "percent_of_heat": 3.9}, {"branch": 2, "at": "q = (1/7, 0, 1/13)", "equivalent_wavevectors": 4, "frequency_cm-1": 30, "speed_km_per_s": 3.0, "lifetime_ps": 32, "percent_of_heat": 3.8}, {"branch": 3, "at": "q = (0, 0, 1/13)", "equivalent_wavevectors": 2, "frequency_cm-1": 36, "speed_km_per_s": 5.1, "lifetime_ps": 17, "percent_of_heat": 3.3}, {"branch": 5, "at": "q = (0, 1/3, 1/13)", "equivalent_wavevectors": 4, "frequency_cm-1": 50, "speed_km_per_s": 4.4, "lifetime_ps": 10, "percent_of_heat": 3.0}, {"branch": 1, "at": "q = (1/7, 1/3, 0)", "equivalent_wavevectors": 4, "frequency_cm-1": 27, "speed_km_per_s": 2.5, "lifetime_ps": 31, "percent_of_heat": 2.9}, {"branch": 2, "at": "q = (1/7, 1/3, 1/13)", "equivalent_wavevectors": 8, "frequency_cm-1": 35, "speed_km_per_s": 2.7, "lifetime_ps": 14, "percent_of_heat": 2.7}, {"branch": 1, "at": "q = (0, 1/3, 1/13)", "equivalent_wavevectors": 4, "frequency_cm-1": 27, "speed_km_per_s": 2.6, "lifetime_ps": 24, "percent_of_heat": 2.4}, {"branch": 2, "at": "q = (0, 1/3, 0)", "equivalent_wavevectors": 2, "frequency_cm-1": 23, "speed_km_per_s": 2.9, "lifetime_ps": 28, "percent_of_heat": 2.3}], "heat_capacity_weighted_anharmonic_linewidth_percent_of_frequency": 3.2, "cubic_forces_at_classical_thermal_displacements_percent_of_harmonic": 15, "four_phonon_percent_of_heat_carrying_phonons_scattering": 5, "tunnelling_percent_of_conductivity": 12}, "ground_state": {"method": "r²SCAN", "program": "dft", "energy_above_hull_meV_per_atom": 0, "magnetic_order": "ferrimagnetic", "kind_of_order_is_decided_in_this_method": false}, "notes_on_the_results": {"notes": ["The forces are those of the ferrimagnetic state that was calculated, at 0 K. Its spins then have less symmetry than the crystal, so the fit averages the force constants over their domains, and misses the harmonic forces by 2.7%. Heat that the spins carry is left out, and so is their scattering of phonons. That scattering would lower the lattice's part, above all where the spins are disordered.", "The conductivity would be 4% higher without four-phonon scattering, and unchanged in the relaxation-time approximation.", "Our own correction for the longest sound waves, which phono3py's mesh samples poorly, gives 14% of the conductivity.", "The grains' walls are taken to scatter every phonon. The conductivity in grains includes 0.23 W/(m K) of tunnelling, which was calculated again with the walls' scattering added to the modes' widths. The values by axis within one grain include tunnelling.", "Tunnelling isn't calculated again for the mean values without four-phonon scattering and with one isotope of each element, but is held at 0.23 W/(m K).", "By the fitted force constants, the lowest optical mode at Γ is 44 cm⁻¹, moving the atoms mostly along a, with 79% of its kinetic energy on Ce (48% on Ce2 and 31% on Ce1) and 13% on O; and the lowest mode of the waves that double the cell, at q = (0, 1/2, 0), is 27 cm⁻¹, moving the atoms mostly along a, with 78% of its kinetic energy on Ce (40% on Ce2 and 38% on Ce1), 11% on S and 11% on O. Under 40 cm⁻¹ the fit can be off by tens of cm⁻¹, and can hide a weak instability. A mode can be low because its atoms are heavy, so these shares needn't show which atom is held most loosely.", "The fitted force constants give no imaginary phonon.", "Its stability wasn't tested further by a spectrum from frozen waves.", "The remaining notes are on the crystal's structure and ground state.", "The magnetic order is undecided, since the lowest states are too close to rank with confidence."]}, "run_times": {"this_property": ["Drawing of randomly displaced supercells: 2 s on 4 vCPUs (AMD EPYC).", "r²SCAN single point, 68 runs (spin-polarised): from 4.0 min (66 atoms, 28 k-points) to 35 min (110 atoms, 16 k-points) on 16 vCPUs (AMD EPYC), summing to 15 h.", "phono3py and FourPhonon, phonon Boltzmann transport with three-phonon scattering and randomly sampled four-phonon processes, after a fit of force constants to given forces (22 atoms, 273 three-phonon q-points): 3.5 min on 16 vCPUs (AMD EPYC).", "Together these used 243 vCPU-hours."]}}